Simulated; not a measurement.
{"formula": "LiI", "space_group": "Fm-3m", "property": "refractive index and optical absorption", "method": {"name": "r²SCAN+rVV10 by independent particles, moved to HSE06's gap, without excitons, local fields, phonons or spin–orbit coupling", "program": "dft", "known_error": "In our tests on 54 crystals with direct gaps over 1.2 eV, it missed the refractive index measured below the gap by 3% on average, while Abbe numbers were about a quarter too high, and absorption near the edge was often only half the measured."}, "notes": ["The onsets rest on HSE06's gap, which is too narrow in such halides, and leave out excitons, which lower a real edge and so take back part of that error. In our tests on five, that gap lay from 1.5 eV under the measured edge of absorption to 0.3 above it.", "The remaining notes are on the crystal's structure and ground state.", "The gap of a halide in r²SCAN+rVV10 is typically 25 to 35% too narrow, by our tests.", "With spin–orbit coupling a gap in r²SCAN+rVV10 is usually too narrow, so it needn't be nearer the real one than the gap without."], "caution": "Some of these results are doubtful; see the notes after them.", "structure": {"cell": {"a": 5.965}, "sites": [["Li", "4a", 0, 0, 0], ["I", "4b", 0.5, 0.5, 0.5]], "relaxed_in": "r²SCAN+rVV10", "starting_structure": "a measured one from the Crystallography Open Database"}, "values": {"refractive_index_at_long_wavelengths": 2.03, "electronic_permittivity": 4.11, "refractive_index_at_589_nm": 2.09, "abbe_number": 25, "onset_of_direct_absorption_at_1_per_μm_eV": 5.41, "onset_above_band_gap_eV": 0.1, "onset_of_direct_absorption_at_10_per_μm_eV": 5.77, "direct_absorption_at_589_nm_per_μm": 0, "efficiency_of_an_ideal_solar_cell_0.5_μm_thick_by_direct_absorption_percent": 0.0}, "measured": ["The measured optical gap is 5.94 eV, the lowest exciton, at an unstated temperature, taken here to be of the form with space group Fm-3m (quoted on the web site homepages.ucl.ac.uk).", "The measured electronic permittivity is 3.8 (quoted on the web site tf.uni-kiel.de).", "The measured refractive index is 1.955, for light of 589 nm (quoted by Li, Journal of Physical and Chemical Reference Data, 1976).", "A measured optical gap includes the effect of vibrations, which usually narrow it, by as much as 1 eV in the widest gaps. The exciton's binding lowers it too, and only some calculations include that. It can lie above a calculated one where the gap is indirect or forbidden, or where it is read from a Tauc plot, which depends on the kind of transition that is assumed.", "An index that is measured with visible or near-infrared light lies above its long-wavelength limit, and the more so the nearer the light is to the gap.", "Measured: electronic permittivity 3.8.", "Measured: electronic permittivity 3.82 (square of refractive index, labelled sodium D line).", "Measured: refractive index 1.955 (NaCl type, at 589 nm, 291 K).", "Measured: refractive index 1.96 (298 K, Eu-activated)."], "ground_state": {"method": "r²SCAN+rVV10", "program": "dft", "energy_above_hull_meV_per_atom": 0, "magnetic_order": "none"}, "notes_on_the_results": {"notes": ["Every transition is moved up by 0.20 eV, which makes the least direct gap 5.39 eV, as in HSE06. The band gap in HSE06 is 5.31 eV, and without phonons nothing is absorbed between the two.", "The transition across r²SCAN+rVV10's least direct gap, at Γ, is allowed: its Kane energy 2|p|²/m is 13.97 eV, as a mean over polarisations. That is summed over the 3 transitions within about 0.03 eV of the lowest.", "Up to 12 eV, the mean ε₂, smoothed by 0.1 eV, has peaks of 17 at 6.8 eV and 10 at 7.5 eV.", "Spin–orbit coupling, which is left out, narrows the least direct gap by 0.38 eV, and may move the onsets by as much."]}, "run_times": {"this_property": ["HSE06 single point with band energies (2 atoms, 5×5×5 k-mesh, bands at 3 k-points): 6 s on 16 vCPUs (AMD EPYC).", "r²SCAN+rVV10 single point with independent-particle optics, 2 runs (2 atoms, 7×7×7 k-mesh): 5 s (1 k-point for the optics, 7 empty bands) and 10 s (11 empty bands, k·p interpolation between the k-points) on 4 vCPUs (AMD EPYC).", "Together these used 2.6 vCPU-minutes."]}}